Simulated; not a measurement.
{"formula": "KGaUBr6", "space_group": "P-31c", "property": "magnetic ground state among collinear orders", "method": {"name": "r²SCAN+U (U = 1 eV on uranium)", "program": "dft", "known_error": "On oxides and halides of Ce and uranium we have tested it on only two measured magnets, which are too few to give its error."}, "notes": ["The moments are spins alone, and a site's is that within a sphere whose radius is about 0.4 of its atom's shortest bond.", "The values with spin–orbit coupling rest on a further run, with no atom moved and the spins started along c. All the others leave it out. A small change in an actinide's spin doesn't show that the coupling matters little.", "The moments on uranium are the spins alone, without the orbital moment, which opposes the spin and is usually as large or larger. The real moments on uranium, and their order, may be quite different, or they may vanish.", "This is the lowest state found from seven collinear starts.", "In our tests on UO₂, CeO₂ and CeF₃, the gap in r²SCAN+U was about 1 to 3 eV too narrow (against the measured gaps in Chen and Kaltsoyannis, J. Phys. Chem. C 126, 11426, 2022; Lukens et al., Chemical Science, 2023; and Itoh et al., Journal of Luminescence, 2009).", "With spin–orbit coupling a gap in r²SCAN+U is usually too narrow, so it needn't be nearer the real one than the gap without."], "caution": "Some of these results are doubtful; see the notes after them.", "structure": {"cell": {"a": 7.708, "c": 13.552}, "sites": [["K", "2b", 0, 0, 0], ["Ga", "2c", "1/3", "2/3", 0.25], ["U", "2d", "2/3", "1/3", 0.25], ["Br", "12i", 0.0294, 0.378, 0.6312]], "relaxed_in": "r²SCAN+U (U = 1 eV on uranium)", "starting_structure": "a calculated one from the Alexandria database"}, "values": {"magnetic_order": "ferromagnetic", "kind_of_order_is_decided_in_this_method": false, "net_moment_μB_per_formula_unit": 2.0, "magnetisation_T": 0.067, "site_moments_μB": {"U": 1.97}, "with_spin_orbit": {"sizes_of_spin_moments_μB": {"U": 1.86}, "net_spin_moment_μB_per_formula_unit": 1.9}, "without_it_on_the_same_k_points": {"sizes_of_spin_moments_μB": {"U": 1.97}, "net_spin_moment_μB_per_formula_unit": 2.0}}, "ground_state": {"method": "r²SCAN+U", "program": "dft", "energy_above_hull_meV_per_atom": 102}, "notes_on_the_results": {"notes": ["The magnetic order is undecided, since the lowest states are too close to rank with confidence. One of them has opposed spins and no net moment, and the values are for another. The spins lie 7.7 Å or more apart and hardly couple, so they would be paramagnetic at all but the lowest temperatures.", "The electrons with a U may settle in several states, and this is the lowest that a search found in this cell."]}}